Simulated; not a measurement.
{"formula": "CdSiN2", "space_group": "I-42d", "property": "electric field gradients and quadrupole couplings", "method": {"name": "r²SCAN", "program": "dft", "known_error": "In our tests on 74 crystals, 83 quadrupole couplings of various elements lay typically 10% from the measured ones, and within 25% four times in five, though small ones can be far off."}, "notes": ["The gradients are for atoms at rest. Vzz is the tensor's principal value of largest size. A coupling is the size of eQVzz/h, for the isotope's tabulated quadrupole moment Q (Stone, IAEA, INDC(NDS)-0833, 2021).", "The remaining notes are on the crystal's structure and ground state.", "The gap in r²SCAN is typically 20 to 30% too narrow, by our tests."], "structure": {"cell": {"a": 4.801, "c": 8.165}, "sites": [["Cd", "4a", 0, 0, 0], ["Si", "4b", 0, 0, 0.5], ["N", "8d", 0.3429, 0.25, 0.125]], "relaxed_in": "r²SCAN", "starting_structure": "a calculated one from the Alexandria database"}, "values": {"sites": {"Cd": {"Vzz_1e21_V_per_m2": 12.4, "asymmetry": 0.0}, "Si": {"Vzz_1e21_V_per_m2": -0.51, "asymmetry": 0.0}, "N": {"Vzz_1e21_V_per_m2": -1.31, "asymmetry": 0.42, "Vzz_axis": "at 86° to its shortest bond (to Si)", "isotope": "14N", "quadrupole_coupling_size_MHz": 0.645, "highest_NQR_line_MHz": 0.552}}}, "ground_state": {"method": "r²SCAN", "program": "dft", "energy_above_hull_meV_per_atom": 23, "magnetic_order": "none"}, "notes_on_the_results": {"notes": ["By Löwdin's projections, N's p orbital along the axis of Vzz holds 1.64 electrons, and the two across it 1.52 each on average. These counts move charge from anions to cations, so they compare only between sites with like neighbours, and to about 0.03 electron. In our tests an imbalance of under 0.2 electron followed the gradient poorly.", "The remaining notes are on the crystal's structure and ground state.", "Another structure of this formula, one from the Materials Project in space group Pna2_1, lies 6 meV per atom below the crystal."]}, "run_times": {"this_property": ["r²SCAN single point with electric field gradients (8 atoms, 432 k-points): 7 s on 4 vCPUs (AMD EPYC).", "r²SCAN single point (8 atoms, 432 k-points): 7 s on 4 vCPUs (AMD EPYC).", "Together these used 56 vCPU-seconds."]}}